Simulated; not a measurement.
{"formula": "NaB15", "space_group": "Imma", "property": "relaxed structure and ground state", "method": {"name": "PBE", "program": "VASP 6.6.1", "in_general": "The crystal is relaxed with density functional theory in VASP, a plane-wave PAW code, using PBE, a GGA functional, with spin. DFT starts from a learned potential's guess (PET-MAD or PET-OMat) where that lies near the starting structure, and from the starting structure too where the guess goes far. A few collinear magnetic orders are tried wherever a moment survives, and the relaxation keeps the starting symmetry unless such an order lowers it. All this is at 0 K, for perfectly ordered crystals, without zero-point energy, spin–orbit coupling, a Hubbard U or long-range dispersion forces. VASP gives the energies, forces and stresses, and our own optimiser moves the atoms and the cell, with the stress corrected for the finite cutoff."}, "values": {"volume_Å3_per_atom": 7.91, "density_g_per_cm3": 2.43, "formation_energy_eV_per_atom": -0.051, "band_gap_eV": 0.0, "magnetic_order": "none"}, "structure": {"cell": {"a": 5.845, "b": 10.296, "c": 8.413}, "sites": [["Na", "4e", 0, 0.25, 0.1612], ["B", "4e", 0, 0.25, 0.7531], ["B", "8h", 0, 0.1012, 0.653], ["B", "8h", 0, 0.1452, 0.8938], ["B", "8h", 0, 0.1648, 0.4537], ["B", "16j", 0.1607, 0.0479, 0.3346], ["B", "16j", 0.2477, 0.081, 0.5367]], "relaxed_in": "PBE", "starting_structure": "a calculated one from the Materials Project", "before_relaxation": {"space_group": "Imma", "cell": {"a": 5.837, "b": 10.263, "c": 8.427}, "sites": [["Na", "4e", 0, 0.25, 0.1617], ["B", "4e", 0, 0.25, 0.7557], ["B", "8h", 0, 0.1026, 0.6514], ["B", "8h", 0, 0.1452, 0.8965], ["B", "8h", 0, 0.1648, 0.4522], ["B", "16j", 0.1605, 0.0471, 0.3343], ["B", "16j", 0.2473, 0.0815, 0.5357]]}}, "notes_on_the_results": {"notes": ["Relaxed NaB₁₅: space group Imma, 32 atoms in the primitive cell, 7.91 Å³ per atom, 2.43 g/cm³", "Neighbours: Na has 16 B at 2.49 to 2.87 Å [4 more B at 3.20 Å]. B1 has 4 B (2 at 1.60 and 2 at 1.75 Å). B2 has 7 B (6 at 1.75 to 1.80 and 1 at 2.08 Å). B3 has 4 B (1 at 1.60, 2 at 1.72 and 1 at 2.08 Å) and 1 Na at 2.49 Å. B4 has 6 B at 1.75 to 1.83 Å and 1 Na at 2.61 Å. B5 has 6 B at 1.77 to 1.88 Å and 2 Na at 2.71 and 2.87 Å. B6 has 6 B at 1.72 to 1.82 Å and 1 Na at 2.82 Å. The shortest Na–Na distance is 3.28 Å.", "Formation energy: −0.051 eV per atom, from bcc Na (space group Im-3m) and α-rhombohedral B (space group R-3m).", "Magnetism: no moments survive from a start with parallel spins.", "Band gap (PBE): none, as the valence and conduction bands overlap, by at least 0.08 eV. The density of states at the Fermi level, averaged over about 0.1 eV, is under 0.02 per eV per atom."]}, "run_times": {"this_calculation": ["The learned potential PET-MAD, first guess at the structure, which DFT may not use (32 atoms): 14 s on 4 vCPUs (Intel Xeon).", "VASP, PBE single point, 2 runs (32 atoms): 33 s (24 k-points, spin-polarised, light settings) and 43 s (75 k-points) on 32 vCPUs (AMD EPYC).", "The learned potential PET-OMat, finite-difference Hessian to precondition DFT's relaxation, 2 runs (32 atoms): 11 to 13 s each on 4 vCPUs (AMD EPYC).", "VASP, PBE relaxation, 2 runs (32 atoms, 2 steps): 37 s (45 k-points) and 56 s (75 k-points) on 32 vCPUs.", "VASP, PBE single point with band energies (32 atoms, 75 k-points, bands at 438 k-points): 5.0 min on 32 vCPUs (Intel Xeon).", "Together these used 4.2 vCPU-hours."]}}